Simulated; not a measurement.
{"formula": "Rb2LiLuBr6", "space_group": "Fm-3m", "property": "spin–orbit splittings at the band edges", "method": {"name": "r²SCAN with spin–orbit coupling", "program": "dft", "known_error": "In our tests on 11 semiconductors with no atom heavier than tellurium, r²SCAN's split-off energies were typically 5% under the measured ones (in Carrier and Wei, arXiv:cond-mat/0403409), while its gaps are usually too narrow, and its spin splittings have had only one test against measurement (Sakano et al., arXiv:1205.3005)."}, "notes": ["The bands, and so the gap, were made self-consistent with spin–orbit coupling, with no atom moved.", "The crystal has an inversion, which with time reversal keeps every level twofold, so no band's spins are split.", "The remaining notes are on the crystal's structure and ground state.", "The gap of a halide in r²SCAN+rVV10 is typically 25 to 35% too narrow, by our tests."], "structure": {"cell": {"a": 10.766}, "sites": [["Rb", "8c", 0.25, 0.25, 0.25], ["Li", "4a", 0, 0, 0], ["Lu", "4b", 0.5, 0.5, 0.5], ["Br", "24e", 0.2483, 0, 0]], "relaxed_in": "r²SCAN+rVV10", "starting_structure": "a calculated one from the Alexandria database"}, "values": {"r²SCAN_gap_without_the_coupling_eV": 4.89, "r²SCAN_gap_with_the_coupling_eV": 4.74, "valence_top_at": "Γ", "conduction_bottom_at": "Γ", "valence_split_off_energy_eV": 0.28, "valence_spin_splitting_meV": 0, "valence_spin_splitting_coefficient_α_eV_Å": 0, "conduction_spin_splitting_meV": 0, "conduction_spin_splitting_coefficient_α_eV_Å": 0}, "ground_state": {"method": "r²SCAN+rVV10", "program": "dft", "energy_above_hull_meV_per_atom": 0, "magnetic_order": "none"}, "notes_on_the_results": {"notes": ["Without the coupling, the valence edge at Γ is a threefold level. With it, the edge there is fourfold, counting spins, and the nearest twofold level lies 275 meV lower, which is taken as the split-off energy. Another fourfold level lies between them, 222 meV from the edge. It is taken as part of a second threefold level, which without the coupling lies 302 meV from the edge. Both assignments rest on the levels' degeneracies, and their orbitals weren't examined.", "Without the coupling, the conduction edge at Γ is a threefold level. With it, the second pair of levels there lies under 1 meV higher than the first, and the third 189 meV higher. The closest fit to one threefold level has a split-off energy of 189 meV, with the reverse of the coupling's sign in p orbitals. That doesn't count as a value, since without the coupling another level lies only 234 meV beyond it, and may be among those pairs."]}, "run_times": {"this_property": ["r²SCAN single point, 2 runs (10 atoms): 4 s (3×3×3 k-mesh) and 8 s (5×5×5 k-mesh) on 4 vCPUs.", "r²SCAN single point with band energies, 2 runs (10 atoms, 3×3×3 k-mesh): 5 s (bands at 2 k-points) and 7 s (bands at 20 k-points) on 4 vCPUs (Intel Xeon).", "r²SCAN+SOC single point with band energies (10 atoms, 3×3×3 k-mesh, with a search for the band edges over many further k-points): 11 s on 16 vCPUs (Intel Xeon).", "Together these used 4.5 vCPU-minutes."]}}